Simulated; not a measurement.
{"formula": "CrVMoO6", "space_group": "P4_2nm", "property": "electric field gradients and quadrupole couplings", "method": {"name": "r²SCAN+U (U = 1 eV on Cr, 1 eV on V and 2.7 eV on Mo)", "program": "dft", "known_error": "In our tests on 74 crystals, none a known magnet or with a U, 83 quadrupole couplings lay typically 10% from the measured ones, but small ones can be far off, and in four salts with nearly degenerate d orbitals Fe's Mössbauer splittings were mostly 1.6 to 3 times too large."}, "notes": ["The gradients are for atoms at rest. Vzz is the tensor's principal value of largest size. A coupling is the size of eQVzz/h, for the isotope's tabulated quadrupole moment Q (Stone, IAEA, INDC(NDS)-0833, 2021). A site's number counts its element's sites in the structure's order.", "The gradients are those of the magnetic state, whose order, uneven filling of the orbitals or slight distortion can give a site a gradient or an asymmetry that the structure's symmetry forbids. Where it makes a site's atoms differ, the largest is given. An NQR line leaves out the hyperfine field of that order, which would split it.", "The remaining notes are on the crystal's structure and ground state.", "The gap in r²SCAN+U may be too narrow, but a U on Mo or W can also open a gap in a crystal that is really a metal.", "r²SCAN+U can choose the wrong magnetic order, or give one to a crystal that really has none."], "caution": "The crystal's structure or ground state is in some doubt; see the notes after the results.", "values": {"sites": {"Cr": {"Vzz_1e21_V_per_m2": -2.83, "asymmetry": 0.75, "isotope": "53Cr", "quadrupole_coupling_size_MHz": 10.3, "highest_NQR_line_MHz": 5.61}, "V": {"Vzz_1e21_V_per_m2": 5.57, "asymmetry": 0.3, "Vzz_axis": "at right angles to c (towards a neighbouring O)", "isotope": "51V", "quadrupole_coupling_size_MHz": 7.0, "highest_NQR_line_MHz": 1.49}, "Mo": {"Vzz_1e21_V_per_m2": -5.63, "asymmetry": 0.69, "isotope": "95Mo", "quadrupole_coupling_size_MHz": 3.0, "highest_NQR_line_MHz": 0.834}, "O1": {"Vzz_1e21_V_per_m2": -2.37, "asymmetry": 0.78, "isotope": "17O", "quadrupole_coupling_size_MHz": 1.47, "highest_NQR_line_MHz": 0.402}, "O2": {"Vzz_1e21_V_per_m2": -2.48, "asymmetry": 0.34, "isotope": "17O", "quadrupole_coupling_size_MHz": 1.53, "highest_NQR_line_MHz": 0.45}, "O3": {"Vzz_1e21_V_per_m2": -3.24, "asymmetry": 0.4, "isotope": "17O", "quadrupole_coupling_size_MHz": 2.01, "highest_NQR_line_MHz": 0.584}}}, "structure": {"cell": {"a": 4.512, "c": 9.121}, "sites": [["Cr", "2a", 0, 0, 0], ["V", "2a", 0, 0, 0.3356], ["Mo", "2a", 0, 0, 0.665], ["O", "4c", 0.1946, 0.1946, 0.498], ["O", "4c", 0.1992, 0.1992, 0.1681], ["O", "4c", 0.2032, 0.2032, 0.8344]], "relaxed_in": "r²SCAN+U (U = 1 eV on Cr, 1 eV on V and 2.7 eV on Mo)", "starting_structure": "a calculated one from the Alexandria database"}, "ground_state": {"method": "r²SCAN+U", "program": "dft", "energy_above_hull_meV_per_atom": 0, "magnetic_order": "ferromagnetic"}, "notes_on_the_results": {"notes": ["By Löwdin's projections, V's d orbitals hold 3.12 electrons, and dxy + dx²−y² − (dxz + dyz)/2 − dz² is +0.55, with z along the axis of Vzz. These counts move charge from anions to cations, so they compare only between sites with like neighbours, and to about 0.03 electron. A positive imbalance makes Vzz more positive, but uneven p orbitals, which aren't counted, often outweigh it.", "The remaining notes are on the crystal's structure and ground state.", "The gap depends on the magnetic order: on the k-points of the final runs in r²SCAN+U, an order with opposed spins at +17.4 meV per Cr or V or Mo atom has a gap about 0.3 eV wider than the given order's.", "The electrons with a U may settle in several states, and this is the lowest that a search found in this cell."]}, "run_times": {"this_property": ["r²SCAN+U single point with electric field gradients (18 atoms, 192 k-points, spin-polarised): 62 s on 4 vCPUs (AMD EPYC).", "r²SCAN+U single point (18 atoms, 192 k-points, spin-polarised): 86 s on 4 vCPUs (AMD EPYC).", "Together these used 9.9 vCPU-minutes."]}}